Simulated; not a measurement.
{"formula": "Li2CaTa2O7", "space_group": "Cmcm", "property": "phonon spectrum", "method": {"name": "harmonic phonons by finite displacements in r²SCAN", "program": "Our DFT code for the forces and phonopy 4.13 for the interpolation, with our own scripts for the force constants and sums", "known_error": "In our tests of r²SCAN, 11 of 136 crystals with a measured structure had an imaginary mode, and in 7 crystals whose lowest mode was at 20i to 73i cm⁻¹, VASP's lay within 9 cm⁻¹ of it."}, "notes": ["The force constants are from frozen waves at 6 distinct wavevectors, on a superlattice that is at least 11 Å across.", "The LO–TO splitting is from Born charges and ε∞ found by perturbation theory in our DFT code with r²SCAN.", "The optical frequencies at Γ are without the shift of the longitudinal modes.", "The zone's boundary is listed only where a wave doubles the cell.", "The dispersion's lines are in the reciprocal axes of the conventional cell, and run from Γ up to the wave that doubles the primitive cell. A point with * is interpolated, which is least sure for the lowest branches, and can make a real mode imaginary. At ζ = 0 the longitudinal modes have their shift for that direction.", "A negative frequency is an imaginary one.", "Wavevectors q are in the reciprocal axes of the conventional cell.", "The values leave out spin–orbit coupling.", "The remaining notes are on the crystal's structure and ground state.", "A real form can lie above another if it is made at high pressure or temperature. DFT can also misrank two forms, as r²SCAN puts rutile above anatase, and hcp Co above bcc.", "In a wide-gap oxide of Ti, V, Nb, Ta, Mo or W, the gap in r²SCAN is typically 0 to 15% below the measured edge of absorption, by our tests."], "caution": "Some of these results are doubtful; see the notes after them.", "values": {"has_imaginary_modes": true, "most_imaginary_frequency_cm-1": -99, "most_imaginary_at": "Γ", "highest_frequency_cm-1": 932, "optical_frequencies_at_gamma_cm-1": [-99, -40, 71, 74, 81, 101, 114, 137, 139, 143, 145, 147, 158, 167, 178, 179, 180, 191, 194, 203, 205, 220, 222, 225, 240, 248, 248, 258, 259, 261, 261, 296, 305, 311, 324, 334, 337, 356, 363, 375, 385, 391, 392, 410, 413, 430, 433, 437, 457, 457, 458, 469, 474, 498, 512, 523, 568, 580, 582, 599, 616, 646, 649, 715, 723, 808, 808, 927, 929], "highest_longitudinal_frequency_at_gamma_cm-1": 932, "frequencies_at_zone_boundary_cm-1": {"q = (1, 0, 0)": [-98, -18, 41, 46, 63, 69, 69, 76, 108, 116, 127, 137, 140, 146, 155, 167, 168, 171, 175, 185, 197, 203, 209, 209, 216, 216, 218, 232, 240, 242, 245, 254, 264, 267, 302, 303, 329, 339, 351, 354, 366, 373, 383, 391, 391, 402, 427, 434, 438, 438, 440, 444, 445, 454, 472, 482, 497, 515, 521, 567, 582, 599, 616, 645, 650, 714, 724, 727, 809, 862, 927, 929], "q = (1/2, 1/2, 0)": [68, 77, 85, 94, 95, 99, 99, 115, 116, 126, 142, 155, 160, 160, 164, 168, 174, 181, 186, 195, 199, 206, 208, 220, 224, 227, 231, 240, 253, 254, 254, 267, 301, 302, 303, 308, 327, 343, 349, 352, 353, 368, 375, 378, 384, 388, 404, 405, 411, 418, 430, 433, 442, 445, 483, 510, 512, 524, 536, 554, 592, 605, 631, 636, 692, 693, 758, 759, 857, 867, 903, 914], "q = (1/2, 1/2, 1/2)": [72, 72, 76, 76, 89, 89, 102, 102, 129, 129, 142, 142, 151, 151, 197, 197, 200, 200, 207, 207, 213, 213, 218, 218, 243, 243, 255, 255, 287, 287, 301, 301, 302, 302, 305, 305, 321, 321, 348, 348, 356, 356, 376, 376, 377, 377, 388, 388, 414, 414, 421, 421, 478, 478, 483, 483, 495, 495, 542, 542, 570, 570, 588, 588, 727, 727, 727, 727, 883, 883, 886, 886], "q = (1, 0, 1/2)": [86, 86, 95, 95, 108, 108, 112, 112, 140, 140, 152, 152, 154, 154, 180, 180, 183, 183, 203, 203, 211, 211, 219, 219, 232, 232, 237, 237, 258, 258, 258, 258, 285, 285, 324, 324, 331, 331, 352, 352, 362, 362, 373, 373, 386, 386, 386, 386, 425, 425, 439, 439, 461, 461, 482, 482, 500, 500, 546, 546, 621, 621, 634, 634, 690, 690, 759, 759, 879, 879, 891, 891], "q = (0, 0, 1/2)": [93, 93, 99, 99, 100, 100, 109, 109, 131, 131, 160, 160, 167, 167, 185, 185, 188, 188, 196, 196, 203, 203, 205, 205, 230, 230, 253, 253, 257, 257, 263, 263, 301, 301, 313, 313, 320, 320, 339, 339, 366, 366, 370, 370, 381, 381, 409, 409, 420, 420, 430, 430, 464, 464, 478, 478, 504, 504, 539, 539, 622, 622, 634, 634, 689, 689, 760, 760, 880, 880, 890, 890]}, "dispersion_cm-1": {"(ζ, 0, 0)": {"ζ = 0": [-99, -40, 0, 0, 0, 71, 74, 81, 101, 114, 137, 139, 143, 145, 147, 158, 167, 178, 179, 180, 191, 194, 203, 205, 220, 222, 225, 242, 248, 248, 258, 259, 261, 283, 296, 305, 325, 334, 337, 356, 363, 375, 385, 391, 392, 407, 413, 430, 433, 437, 437, 457, 457, 458, 473, 474, 498, 512, 523, 568, 581, 599, 616, 646, 649, 715, 723, 729, 808, 862, 927, 929], "ζ = 1/2*": [-98, -31, 30, 30, 46, 68, 72, 78, 108, 111, 137, 137, 139, 146, 149, 160, 169, 172, 178, 183, 198, 202, 202, 203, 219, 219, 222, 240, 241, 246, 250, 262, 263, 267, 301, 303, 327, 337, 351, 358, 361, 363, 383, 391, 397, 404, 426, 429, 434, 435, 438, 452, 454, 456, 471, 480, 497, 515, 522, 567, 582, 599, 616, 645, 650, 714, 724, 728, 808, 862, 927, 929], "ζ = 1": [-98, -18, 41, 46, 63, 69, 69, 76, 108, 116, 127, 137, 140, 146, 155, 167, 168, 171, 175, 185, 197, 203, 209, 209, 216, 216, 218, 232, 240, 242, 245, 254, 264, 267, 302, 303, 329, 339, 351, 354, 366, 373, 383, 391, 391, 402, 427, 434, 438, 438, 440, 444, 445, 454, 472, 482, 497, 515, 521, 567, 582, 599, 616, 645, 650, 714, 724, 727, 809, 862, 927, 929]}, "(0, ζ, 0)": {"ζ = 0": [-99, -40, 0, 0, 0, 71, 74, 81, 101, 114, 137, 139, 145, 147, 158, 167, 175, 178, 179, 191, 192, 194, 205, 214, 220, 223, 225, 240, 248, 258, 259, 261, 261, 296, 305, 311, 324, 325, 334, 337, 356, 375, 385, 391, 392, 410, 413, 430, 433, 437, 455, 457, 458, 458, 469, 474, 498, 523, 529, 568, 580, 581, 599, 646, 649, 715, 718, 808, 808, 839, 929, 932], "ζ = 1/2*": [68, 77, 85, 94, 95, 97, 99, 116, 118, 127, 140, 154, 160, 162, 165, 166, 178, 179, 186, 194, 198, 205, 209, 220, 223, 227, 234, 239, 245, 250, 264, 281, 282, 291, 310, 327, 328, 334, 342, 355, 356, 365, 372, 382, 387, 390, 401, 404, 413, 418, 431, 432, 442, 446, 483, 510, 512, 525, 536, 554, 592, 605, 631, 636, 692, 693, 757, 760, 857, 867, 903, 914], "ζ = 1": [-98, -18, 41, 46, 63, 69, 69, 76, 108, 116, 127, 137, 140, 146, 155, 167, 168, 171, 175, 185, 197, 203, 209, 209, 216, 216, 218, 232, 240, 242, 245, 254, 264, 267, 302, 303, 329, 339, 351, 354, 366, 373, 383, 391, 391, 402, 427, 434, 438, 438, 440, 444, 445, 454, 472, 482, 497, 515, 521, 567, 582, 599, 616, 645, 650, 714, 724, 727, 809, 862, 927, 929]}, "(0, 0, ζ)": {"ζ = 0": [-75, -40, 0, 0, 0, 71, 74, 81, 114, 127, 139, 143, 144, 145, 147, 167, 178, 179, 180, 191, 192, 194, 203, 205, 222, 225, 240, 248, 248, 254, 258, 261, 261, 296, 305, 311, 325, 334, 337, 355, 356, 363, 375, 385, 391, 392, 410, 413, 433, 437, 457, 457, 458, 469, 474, 474, 498, 512, 523, 568, 580, 599, 616, 639, 646, 715, 723, 808, 808, 839, 927, 929], "ζ = 1/4*": [49, 51, 62, 86, 92, 94, 95, 103, 113, 130, 136, 140, 146, 162, 169, 182, 183, 188, 189, 192, 200, 206, 215, 220, 220, 226, 230, 251, 253, 254, 257, 265, 289, 295, 308, 318, 324, 325, 326, 351, 351, 356, 380, 382, 383, 396, 400, 411, 426, 435, 440, 459, 459, 462, 463, 487, 499, 512, 524, 556, 607, 618, 622, 640, 652, 710, 734, 789, 827, 859, 917, 919], "ζ = 1/2": [93, 93, 99, 99, 100, 100, 109, 109, 131, 131, 160, 160, 167, 167, 185, 185, 188, 188, 196, 196, 203, 203, 205, 205, 230, 230, 253, 253, 257, 257, 263, 263, 301, 301, 313, 313, 320, 320, 339, 339, 366, 366, 370, 370, 381, 381, 409, 409, 420, 420, 430, 430, 464, 464, 478, 478, 504, 504, 539, 539, 622, 622, 634, 634, 689, 689, 760, 760, 880, 880, 890, 890]}}, "density_of_states": {"bin_width_cm-1": 50, "percent_of_modes": [1, 7, 9, 10, 12, 7, 9, 10, 8, 6, 4, 3, 3, 1, 3, 1, 1, 3, 2], "percent_imaginary": 0.3}, "mean_frequency_cm-1": null, "zero_point_energy_meV_per_atom": null, "vibrational_entropy_J_per_K_mol_atoms": null, "isochoric_heat_capacity_J_per_K_mol_atoms": null}, "structure": {"cell": {"a": 18.077, "b": 5.511, "c": 5.529}, "sites": [["Li", "8e", 0.237, 0, 0], ["Ca", "4c", 0, 0.2499, 0.25], ["Ta", "8g", 0.1127, 0.7461, 0.25], ["O", "4c", 0, 0.8312, 0.25], ["O", "8e", 0.1198, 0, 0], ["O", "8e", 0.4158, 0, 0], ["O", "8g", 0.2147, 0.6961, 0.25]], "relaxed_in": "r²SCAN", "starting_structure": "a calculated one from the Materials Project"}, "ground_state": {"method": "r²SCAN", "program": "our DFT code", "energy_above_hull_meV_per_atom": 6, "magnetic_order": "none"}, "notes_on_the_results": {"notes": ["There are imaginary modes at 2 of the 6 wavevectors that were calculated. The lowest calculated mode is 99i cm⁻¹ at Γ. It has 74% of its kinetic energy on O and 25% on Ca. O moves furthest. So the crystal would distort at 0 K, unless zero-point motion prevents it. Heat can make such a structure stable, which harmonic phonons can't show.", "The sums over the modes don't count as values, since they need every mode to be real. With every imaginary mode, which is 0.3% of all, taken as a real one of the same size, the sums over the zone give a mean frequency of 356 cm⁻¹, a zero-point energy of 66.2 meV per atom, and at 298 K an entropy of 19.9 and a heat capacity of 19.1 J/(K·mol of atoms).", "The remaining notes are on the crystal's structure and ground state.", "The crystal lies 6 meV per atom above another structure of this formula, one from the Materials Project in space group Pnma."]}, "run_times": {"this_property": ["Our DFT code, r²SCAN single point (24 atoms, 96 k-points): 30 s on 4 vCPUs (AMD EPYC).", "Our DFT code, r²SCAN single point, 95 runs: from 9 s (24 atoms, 96 k-points) to 43 s (48 atoms, 48 k-points) on 16 vCPUs (AMD EPYC), summing to 43 min.", "Our DFT code, r²SCAN DFPT permittivity and Born charges with their ground state (24 atoms, 36 k-points, further k-points of its own for the field's response): 23 s on 16 vCPUs (AMD EPYC).", "phonopy, phonon spectrum and thermal properties from given force constants (24 atoms): 7 s on 4 vCPUs (AMD EPYC).", "phonopy, phonon density of states from given force constants (24 atoms): 3 s on 4 vCPUs (AMD EPYC).", "phonopy, phonon dispersion from given force constants (24 atoms): 2 s on 4 vCPUs (AMD EPYC).", "Together these used 12 vCPU-hours."]}}